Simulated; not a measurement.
{"formula": "CaYSi2", "space_group": "Cmcm", "property": "relaxed structure and formation energy", "method": {"name": "r²SCAN", "program": "dft", "known_error": "On alloys and other crystals with few anions or none in our tests, it missed measured formation enthalpies by 0.05 eV per atom and volumes by 1.5% on average. Its competing phases and elements may have used any of our builds. Put on one zero, their energies agreed within 0.13 meV per atom in nine of ten, but about one magnetic run in fifty ended in another state."}, "notes": ["A learned potential took the relaxation's first steps, and DFT finished it. No distortion of lower symmetry was looked for, except any that an order of spins or orbitals brings, so the crystal may be unstable against one.", "The hull is built from a list of measured and predicted phases of these elements, in the same method. Most of those were relaxed by a learned potential and then loosely by DFT, which in a few left the potential's cell as it was.", "In our tests the cohesive energies of 22 transition metals missed by 0.4 eV per atom on average, and a compound carries its elements' errors in proportion.", "The states at the Fermi level are averaged over about 0.1 eV.", "The formation energy is relative to fcc Ca, hcp Y (ferromagnetic in r²SCAN, unlike the real metal; the moments lower that metal by about 40 meV per Y atom) and diamond Si."], "caution": "Some of these results are doubtful; see the notes after them.", "values": {"formation_energy_eV_per_atom": -0.719, "energy_above_hull_meV_per_atom": 35, "cohesive_energy_eV_per_atom": 4.6, "band_gap_eV": 0.0, "states_at_fermi_level_per_eV_per_atom": 0.22, "unenhanced_sommerfeld_coefficient_mJ_per_K2_per_mol_of_atoms": 0.51, "density_g_per_cm3": 3.33, "volume_Å3_per_atom": 23.06, "magnetic_order": "antiferromagnetic", "kind_of_order_is_decided_in_this_method": true, "net_moment_μB_per_formula_unit": 0.0, "dimensions_of_bonding": 3, "is_polar": false, "nearest_neighbours_Å": {"Si–Si": 2.4, "Y–Si": 2.98, "Ca–Si": 3.09}, "neighbours": {"Ca": "6 Si (4 at 3.09 and 2 at 3.21 Å), 3 Y (1 at 3.69 and 2 at 3.72 Å) and 4 Ca at 3.90 Å", "Y": "8 Si (4 at 2.98 and 4 at 3.07 Å), 2 Y at 3.45 Å and 3 Ca (1 at 3.69 and 2 at 3.72 Å)", "Si": "2 Si at 2.40 and 2.47 Å (109° apart), 4 Y (2 at 2.98 and 2 at 3.07 Å) and 3 Ca (2 at 3.09 and 1 at 3.21 Å)"}, "lowest_mixture_of_other_formulas": [{"formula": "CaSi", "space_group": "Cmcm", "share_of_atoms": 0.5, "formation_energy_eV_per_atom": -0.609, "structure_is_from": "the Materials Project"}, {"formula": "YSi", "space_group": "Cmcm", "share_of_atoms": 0.5, "formation_energy_eV_per_atom": -0.9, "structure_is_from": "the Materials Project"}], "energy_above_that_mixture_meV_per_atom": 35}, "structure": {"cell": {"a": 4.301, "b": 13.447, "c": 6.381}, "sites": [["Ca", "4c", 0, 0.2256, 0.25], ["Y", "4c", 0, 0.9515, 0.25], ["Si", "8f", 0, 0.4128, 0.5617]], "relaxed_in": "r²SCAN", "before_relaxation": {"source": "a calculated one from the Alexandria database", "space_group": "Cmcm", "cell": {"a": 4.296, "b": 13.444, "c": 6.362}, "sites": [["Ca", "4c", 0, 0.2256, 0.25], ["Y", "4c", 0, 0.9525, 0.25], ["Si", "8f", 0, 0.4103, 0.561]]}}, "notes_on_the_results": {"notes": ["Another structure of this formula, one from OQMD in space group Amm2, lies 6 meV per atom above the crystal.", "Only some starts reach its moments, and DFT often gives such a metal moments that the real one lacks, so this one's may not be real.", "It has no gap, as the valence and conduction bands overlap, by at least 0.27 eV."]}, "run_times": {"relaxation_and_ground_state": ["The learned potential PET-MAD, first guess at the structure, which DFT may not use (8 atoms): 13 s on 4 vCPUs (AMD EPYC).", "r²SCAN single point, 7 runs (8 atoms): from 4 s (200 k-points, light settings) to 31 s (200 k-points, spin-polarised, light settings) on 4 vCPUs, summing to 1.8 min.", "r²SCAN single point, 6 runs (spin-polarised): from 12 s (16 atoms, 252 k-points) to 33 s (16 atoms, 96 k-points, light settings) on 16 vCPUs, summing to 1.8 min.", "r²SCAN relaxation, 4 runs: from 7 s (8 atoms, 192 k-points, 5 steps) to 33 s (16 atoms, 96 k-points, spin-polarised, 5 steps) on 16 vCPUs (Intel Xeon), summing to 68 s.", "r²SCAN single point with band energies, 3 runs (16 atoms, 252 k-points, spin-polarised): from 76 s (bands at 17 k-points) to 94 s (bands at 29 k-points) on 16 vCPUs (Intel Xeon), summing to 4.3 min.", "Together these used 2.1 vCPU-hours."]}}